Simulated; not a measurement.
{"formula": "Sr2Ca2BiSbO", "space_group": "I4mm", "property": "Seebeck coefficient against doping and temperature", "of": {"carriers": "holes"}, "method": {"name": "Boltzmann equation at a constant relaxation time, on r²SCAN's bands with spin–orbit coupling and without rVV10", "program": "The DFT code and BoltzTraP2 26.3.1", "known_error": "In our tests on 18 doped crystals with gaps under 1 eV in r²SCAN, it missed 76 measured coefficients by 24 μV/K in the median, and nine in ten by under 100. Our checks add no k-points between the lines that a note describes, so a value can occasionally be off by several times what they show, above all where many bands cross near an edge, as in a supercell."}, "notes": ["Each mass is that of one parabolic band with as many holes and the same conductivity or Seebeck coefficient. Those are of the holes alone, and count the undoped crystal's own among them.", "The values without an axis are for grains of all orientations side by side.", "While one sign of carrier conducts, the coefficient depends on how the relaxation time changes with energy, and not on its length. The second set of values has scattering in proportion to the density of states, which in doped crystals missed measurements by more, nearly always falling short, and sometimes had the wrong sign.", "The highest power factor is sought among the dopings of 10¹⁷ to 10²¹ per cm³ that give the coefficient the carriers' own sign, and leave the Fermi level within 0.5 eV of the gap.", "Doping only moves the Fermi level in the static crystal's bands, which is crude at 10²¹ per cm³. Phonon drag and polarons are left out, and whether the crystal can be so doped or so heated isn't calculated.", "The remaining notes are on the crystal's structure and ground state.", "Without spin–orbit coupling, the gap in r²SCAN+rVV10 of a compound of Pb, Bi or Po can be far wider than the real one, as it is in PbTe and Bi₂Te₃.", "With spin–orbit coupling a gap in r²SCAN+rVV10 is usually too narrow, so it needn't be nearer the real one than the gap without."], "caution": "Some of these results are doubtful; see the notes after them.", "values": {"net_doping_per_cm3": [1e+18, 1e+19, 1e+20, 1e+21], "seebeck_coefficient_microvolt_per_K": {"300 K": [395, 209, 71, 17], "600 K": [496, 302, 131, 34], "900 K": [398, 357, 176, 52]}, "seebeck_coefficient_with_scattering_by_density_of_states_microvolt_per_K": {"300 K": [329, 147, 33, -4], "600 K": [426, 234, 74, -6], "900 K": [206, 285, 112, -4]}, "seebeck_coefficient_by_axis_microvolt_per_K": {"a": {"300 K": [395, 209, 68, 16], "600 K": [493, 299, 126, 33], "900 K": [397, 352, 171, 51]}, "c": {"300 K": [388, 206, 136, 20], "600 K": [554, 364, 203, 39], "900 K": [409, 427, 240, 56]}}, "conductivity_over_relaxation_time_1e18_per_ohm_m_s": {"300 K": [0.094, 0.91, 7.4, 36], "600 K": [0.079, 0.78, 6.7, 35], "900 K": [0.085, 0.67, 6.0, 34]}, "conductivity_over_relaxation_time_by_axis_1e18_per_ohm_m_s": {"a": {"300 K": [0.14, 1.3, 11, 48], "600 K": [0.11, 1.1, 9.5, 46], "900 K": [0.12, 0.94, 8.3, 44]}, "c": {"300 K": [0.0095, 0.089, 0.84, 14], "600 K": [0.0096, 0.097, 1.1, 14], "900 K": [0.015, 0.11, 1.3, 12]}}, "undoped_seebeck_coefficient_microvolt_per_K": {"600 K": -100, "900 K": -76}, "undoped_seebeck_coefficient_with_scattering_by_density_of_states_microvolt_per_K": {"600 K": -365, "900 K": -264}, "undoped_seebeck_coefficient_by_axis_microvolt_per_K": {"a": {"600 K": -85, "900 K": -71}, "c": {"600 K": -320, "900 K": -145}}, "undoped_conductivity_over_relaxation_time_1e18_per_ohm_m_s": {"600 K": 0.0031, "900 K": 0.056}, "undoped_conductivity_over_relaxation_time_by_axis_1e18_per_ohm_m_s": {"a": {"600 K": 0.0043, "900 K": 0.079}, "c": {"600 K": 0.00056, "900 K": 0.012}}, "undoped_carriers_of_each_sign_per_cm3": {"600 K": 1.6e+16, "900 K": 3.4e+17}, "fermi_level_below_the_valence_band_top_eV": {"300 K": [-0.05, 0.02, 0.14, 0.48], "600 K": [-0.17, -0.04, 0.12, 0.47], "900 K": [-0.3, -0.13, 0.08, 0.45]}, "conductivity_mass_in_electron_masses": {"300 K": [0.3, 0.31, 0.38, 0.77], "600 K": [0.36, 0.36, 0.42, 0.8], "900 K": [0.42, 0.42, 0.47, 0.84]}, "seebeck_mass_in_electron_masses": {"300 K": [0.46, 0.48, 0.53, 0.55], "600 K": [0.51, 0.52, 0.54, 0.57], "900 K": [0.54, 0.54, 0.56, 0.59]}, "highest_power_factor_over_relaxation_time_1e10_W_per_m_K2_s": {"300 K": 4.7, "600 K": 12, "900 K": 19}, "doping_at_that_power_factor_per_cm3": {"300 K": 3e+19, "600 K": 8e+19, "900 K": 1e+20}, "seebeck_coefficient_at_that_power_factor_microvolt_per_K": {"300 K": 132, "600 K": 148, "900 K": 155}, "gap_of_these_bands_eV": 0.72}, "structure": {"cell": {"a": 4.792, "c": 16.982}, "sites": [["Sr", "2a", 0, 0, 0], ["Sr", "2a", 0, 0, 0.3298], ["Ca", "4b", 0, 0.5, 0.1621], ["Bi", "2a", 0, 0, 0.798], ["Sb", "2a", 0, 0, 0.5299], ["O", "2a", 0, 0, 0.1606]], "relaxed_in": "r²SCAN+rVV10", "starting_structure": "a calculated one from the Open Quantum Materials Database"}, "ground_state": {"method": "r²SCAN+rVV10", "program": "dft", "energy_above_hull_meV_per_atom": 1, "magnetic_order": "none"}, "notes_on_the_results": {"notes": ["The undoped crystal's own electrons and holes change the coefficient by 10 μV/K or more up to 10¹⁸ per cm³ at 900 K, and the second set's often at heavier doping and lower temperature too. Those values hang on the gap, and on giving electrons and holes the same relaxation time. r²SCAN usually makes a gap too narrow. HSE06 gives these bands a gap of 0.90 eV.", "The bands have a gap of 0.72 eV, against a gap of 1.14 eV without spin–orbit coupling.", "Within 0.3 eV of their top, the valence bands have maxima at Γ (one valley) and at Γ (one valley, 0.15 eV lower).", "The sums count the calculated bands' states within 1.2 eV of the band edges, with BoltzTraP2's limit on the Fermi function's argument (fd._FD_XMAX) set to 60. For the second set, our script finds the mean squared velocity at each energy in bins of 0.005 meV, on up to eight randomly shifted k-meshes.", "BoltzTraP2 interpolated the bands from 175 k-points that symmetry leaves distinct, and misses further points near the edges by about 1 meV. The crystal's lattice planes lie up to 8.5 Å apart, so each k-point near a band edge was put on a line of 12 across the zone, at right angles to those planes. As a check, the sums were repeated with lines of half as many, and with a Fourier series that is smoother from one line to the next, each time with other random shifts. That changes the given tables of Seebeck coefficients and conductivities by 2% or less, with a coefficient's size taken as at least 86 μV/K and at most 500.", "The undoped values hang on the gap, and the coefficient above all on the assumption that electrons and holes have the same relaxation time. At 600 K they hold only for a perfect crystal, since a real one's defects can outnumber so few carriers. At 300 K so few carriers cross the gap that they aren't given."]}, "run_times": {"this_property": ["r²SCAN single point, 2 runs (7 atoms): 8 s (75 k-points) and 14 s (243 k-points) on 4 vCPUs (AMD EPYC).", "r²SCAN single point with band energies, 2 runs (7 atoms, 75 k-points): 10 s (bands at 6 k-points) and 20 s (bands at 39 k-points) on 4 vCPUs (AMD EPYC).", "r²SCAN+SOC single point with band energies, 3 runs (7 atoms, 75 k-points): from 25 s (bands at 30 k-points) to 37 s (bands at 39 k-points) on 16 vCPUs (Intel Xeon), summing to 87 s.", "r²SCAN+SOC single point with band energies (7 atoms, 75 k-points, bands at 10 k-points): 33 s on 4 vCPUs (Intel Xeon).", "r²SCAN+SOC single point with band energies (7 atoms, 75 k-points, bands at 83 k-points): 78 s on 4 vCPUs (Intel Xeon).", "BoltzTraP2, band interpolation and Boltzmann transport, 3 runs (7 atoms, 16 bands): from 15 s (175 irreducible k-points) to 26 s (140 irreducible k-points) on 4 vCPUs (AMD EPYC), summing to 65 s.", "BoltzTraP2, band interpolation and search for valleys (7 atoms, 16 bands, 98 irreducible k-points): 6 s on 4 vCPUs (AMD EPYC).", "Together these used 39 vCPU-minutes."]}}